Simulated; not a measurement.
{"formula": "Ca3CuIrO6", "space_group": "C2/c", "property": "lattice thermal conductivity", "of": {"temperature_K": 300}, "method": {"name": "the phonons' Boltzmann equation with three-phonon, four-phonon and isotope scattering but none by spins, and wave-like tunnelling between branches, on forces from r²SCAN", "program": "The DFT code, phono3py 4.13 and FourPhonon 1.3, with our own scripts for the force constants", "known_error": "In our test of r²SCAN near 300 K on 44 crystals that are bonded in three dimensions, it lay typically 13% above single crystals' measured values and 50% above polycrystals', and one in ten was off by a factor of 2. None of those was a metal or a magnet, or held hydrogen."}, "notes": ["Those differ slightly, which adds to the error of any difference between the runs, and can by itself fail a check.", "The conductivity is a mean over directions, for the perfect lattice as it is at 0 K, whether or not that survives to this temperature.", "The force constants were fitted to the forces in 70 randomly displaced supercells, with Born charges found by perturbation theory with PBEsol+U, on the crystal as relaxed in that, with a U of 7 eV on Cu and 2.5 eV on Ir.", "The strongest bonds set the cubic forces' share, which says little of a loosely held atom.", "The carriers' medians are weighted by the heat that each mode carries, and that of the free path needn't be the product of the other two. These medians follow whichever modes still carry the heat, so more scattering can raise them.", "The carriers' speed along a direction is only its part that way, and the figures that name no direction are of the mean.", "Branches are counted from the lowest at each wavevector.", "The phonons' mesh has 250 wavevectors, and a listed mode's share of the heat is that of all its equivalent wavevectors together. The modes nearest Γ also stand for the longer waves that the mesh misses, so their shares, and those of the lowest frequencies, depend on the mesh.", "Tunnelling between branches is in the conductivity, and is left out of the shares of the heat and of the medians.", "The grains' walls are taken to scatter every phonon. The values by axis within one grain have the bulk crystal's tunnelling.", "An element's sites are numbered in the order in which the structure lists them.", "The heat capacity and the diffusivity too are the vibrations' alone.", "Wavevectors q are in the reciprocal axes of the conventional cell.", "The values leave out spin–orbit coupling.", "The remaining notes are on the crystal's structure and ground state.", "r²SCAN binds monovalent Cu in oxides too weakly against divalent Cu and the metal, by about 0.1 eV for each Cu atom in our test against measurement. So it makes Cu₂O unstable against CuO and Cu, though the real one is stable.", "The ground state's two gaps alone don't show whether spin–orbit coupling has inverted the bands.", "With spin–orbit coupling a gap in r²SCAN is usually too narrow, unless the bands are inverted, so it needn't be nearer the real one than the gap without.", "The magnetic orders were compared without spin–orbit coupling, which is strong on Ir, and can change which is lowest.", "r²SCAN can choose the wrong magnetic order, or give one to a crystal that really has none."], "caution": "The crystal's structure or ground state is in some doubt; see the notes after the results.", "values": {"conductivity_W_per_m_K": 3.1, "conductivity_by_axis_W_per_m_K": {"a": 3.6, "b": 2.1, "c": 3.6}, "principal_conductivities_W_per_m_K": [2.1, 2.9, 4.3], "isotopically_pure_conductivity_W_per_m_K": 3.1, "conductivity_in_100_nm_grains_W_per_m_K": 2.5, "conductivity_by_axis_within_one_100_nm_grain_W_per_m_K": {"a": 2.9, "b": 1.7, "c": 3.0}, "frequency_below_which_heat_is_carried_in_100_nm_grains_cm-1": {"50%": 71, "90%": 255}, "percent_of_heat_by_the_lowest_three_branches_in_100_nm_grains": 65, "lattice_thermal_diffusivity_mm2_per_s": 1.1, "isochoric_heat_capacity_MJ_per_m3_K": 2.75, "heat_carriers": {"median_free_path_nm": 21, "median_speed_km_per_s": 2.9, "median_lifetime_ps": 5.3, "percent_of_heat_capacity_that_carries_half_the_heat": 0.64}, "heat_carriers_along_the_best_direction": {"median_speed_km_per_s": 2.4, "median_lifetime_ps": 5.3, "percent_of_heat_capacity_that_carries_half_the_heat": 0.46}, "heat_carriers_along_the_worst_direction": {"median_speed_km_per_s": 2.0, "median_lifetime_ps": 5.5, "percent_of_heat_capacity_that_carries_half_the_heat": 0.31}, "frequency_below_which_heat_is_carried_cm-1": {"50%": 61, "90%": 220}, "percent_of_heat_by_frequency_cm-1": {"0 to 50": 38, "50 to 100": 38, "100 to 150": 8, "150 to 200": 4, "200 to 250": 3, "250 to 300": 2, "300 to 350": 1, "350 to 400": 1, "over 400": 4}, "percent_of_heat_by_branch": {"1": 19, "2": 29, "3": 24, "4": 4, "5": 2, "6": 1, "7 to 66": 20}, "modes_that_carry_the_most_heat": [{"branch": 3, "at": "q = (1/5, 0, 0)", "equivalent_wavevectors": 2, "frequency_cm-1": 39, "speed_km_per_s": 5.3, "lifetime_ps": 24, "percent_of_heat": 5.0}, {"branch": 2, "at": "q = (1/5, 0, 0)", "equivalent_wavevectors": 2, "frequency_cm-1": 26, "speed_km_per_s": 3.9, "lifetime_ps": 31, "percent_of_heat": 3.4}, {"branch": 2, "at": "q = (0, 0, 1/5)", "equivalent_wavevectors": 2, "frequency_cm-1": 34, "speed_km_per_s": 3.6, "lifetime_ps": 18, "percent_of_heat": 2.7}, {"branch": 3, "at": "q = (0, 0, 1/5)", "equivalent_wavevectors": 2, "frequency_cm-1": 61, "speed_km_per_s": 5.6, "lifetime_ps": 7.1, "percent_of_heat": 2.5}, {"branch": 3, "at": "q = (1/5, 1/5, 0)", "equivalent_wavevectors": 4, "frequency_cm-1": 56, "speed_km_per_s": 4.9, "lifetime_ps": 8.0, "percent_of_heat": 2.5}, {"branch": 2, "at": "q = (0, 1/5, 1/5)", "equivalent_wavevectors": 4, "frequency_cm-1": 40, "speed_km_per_s": 3.4, "lifetime_ps": 13, "percent_of_heat": 2.4}, {"branch": 2, "at": "q = (1/5, 1/5, 0)", "equivalent_wavevectors": 4, "frequency_cm-1": 33, "speed_km_per_s": 3.3, "lifetime_ps": 15, "percent_of_heat": 2.2}, {"branch": 3, "at": "q = (0, 1/5, 1/5)", "equivalent_wavevectors": 4, "frequency_cm-1": 69, "speed_km_per_s": 5.1, "lifetime_ps": 5.1, "percent_of_heat": 2.2}], "heat_capacity_weighted_anharmonic_linewidth_percent_of_frequency": 2.9, "cubic_forces_at_classical_thermal_displacements_percent_of_harmonic": 16, "four_phonon_percent_of_heat_carrying_phonons_scattering": 9, "tunnelling_percent_of_conductivity": 17}, "structure": {"cell": {"a": 8.982, "b": 9.308, "c": 6.458, "beta": 89.89}, "sites": [["Ca", "4e", 0, 0.0994, 0.25], ["Ca", "8f", 0.1887, 0.4228, 0.3775], ["Cu", "4e", 0, 0.6836, 0.25], ["Ir", "4c", 0.25, 0.25, 0], ["O", "8f", 0.0541, 0.3482, 0.0426], ["O", "8f", 0.1428, 0.0685, 0.934], ["O", "8f", 0.2154, 0.3183, 0.7054]], "relaxed_in": "r²SCAN", "starting_structure": "a measured one from the Crystallography Open Database"}, "ground_state": {"method": "r²SCAN", "program": "dft", "energy_above_hull_meV_per_atom": 38, "magnetic_order": "antiferromagnetic"}, "notes_on_the_results": {"notes": ["The direction of the lowest principal value lies along b.", "The forces are those of the antiferromagnetic state that was calculated, at 0 K. Its spins then have less symmetry than the crystal, so the fit averages the force constants over their domains, and misses the harmonic forces by 0.9%. Heat that the spins carry is left out, and so is their scattering of phonons. That scattering would lower the lattice's part, above all where the spins are disordered. In our test at 300 K, MnF₂, MnO and MnTe, and NiO and Fe₂O₃ with a U, came out at 0.7 to 1.4 times their measured conductivities, but Cr₂O₃ at 3.4 times.", "The conductivity would be 9% higher without four-phonon scattering, and unchanged in the relaxation-time approximation.", "Our own correction for the longest sound waves, which phono3py's mesh samples poorly, gives 14% of the conductivity.", "Tunnelling isn't calculated again for the mean values without four-phonon scattering, with one isotope of each element and in grains, but is held at 0.54 W/(m K).", "By the fitted force constants, the lowest optical mode at Γ is 100 cm⁻¹, with 47% of its kinetic energy on Cu, 36% on O (24% on O1 and 12% on O3) and 17% on Ca; and the lowest mode of the waves that double the cell, at q = (1/2, 1/2, 0), is 56 cm⁻¹, with 31% of its kinetic energy on Ir, 26% on Cu, 24% on O (11% on O1) and 19% on Ca (17% on Ca2).", "A separate calculation of its harmonic spectrum, by frozen waves, found no imaginary mode at its own wavevectors.", "The remaining notes are on the crystal's structure and ground state.", "Without a U, the gap in r²SCAN of a compound with moments on an open d shell can be several times too narrow."]}, "run_times": {"this_property": ["Drawing of randomly displaced supercells: 3 s on 4 vCPUs (Intel Xeon).", "r²SCAN single point, 68 runs (spin-polarised): from 93 s (66 atoms, 3×3×3 k-mesh) to 10 min (88 atoms, 24 k-points) on 16 vCPUs, summing to 4.5 h.", "r²SCAN single point, 6 runs (spin-polarised): from 5.3 min (66 atoms, 3×3×3 k-mesh) to 27 min (110 atoms, 24 k-points) on 16 vCPUs (AMD EPYC), summing to 69 min.", "PBEsol+U single point, 8 runs (22 atoms, spin-polarised): from 17 s (24 k-points, light settings) to 50 s (32 k-points) on 4 vCPUs (AMD EPYC), summing to 4.6 min.", "PBEsol+U single point, 2 runs (22 atoms, spin-polarised): 52 s (144 k-points) and 76 s (192 k-points) on 16 vCPUs (AMD EPYC).", "PBEsol+U search for the lowest filling of the orbitals, 2 runs (22 atoms, 12 k-points, spin-polarised, light settings): 24 s to 1.7 min each on 4 vCPUs (AMD EPYC).", "PBEsol+U single point, 2 runs (22 atoms, spin-polarised): 25 s (24 k-points, light settings) and 80 s (32 k-points) on 4 vCPUs (AMD EPYC).", "PBEsol+U relaxation (22 atoms, 80 k-points, spin-polarised, 6 steps): 53 s on 16 vCPUs (AMD EPYC).", "PBEsol+U single point with band energies, 2 runs (22 atoms, 144 k-points, spin-polarised): 59 s (bands at 42 k-points) and 95 s (bands at 250 k-points) on 16 vCPUs (AMD EPYC).", "PBEsol+U DFPT permittivity and Born charges with their ground state (22 atoms, 144 k-points, 288-point k-mesh for the field's response in a reduced basis, spin-polarised): 10 min on 32 vCPUs (AMD EPYC).", "phono3py and FourPhonon, phonon Boltzmann transport with three-phonon scattering and randomly sampled four-phonon processes, after a fit of force constants to given forces (22 atoms, 250 three-phonon q-points): 6.9 min on 16 vCPUs (AMD EPYC).", "Together these used 100 vCPU-hours."]}}